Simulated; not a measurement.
{"formula": "HgPdRh2O6", "space_group": "Cmmm", "property": "magnetic ground state among collinear orders", "method": {"name": "r²SCAN", "program": "dft", "known_error": "On oxides and halides that come out as metals without a U in our tests, it told rightly whether a magnet has a net moment or is an antiferromagnet in 25 of 44, and gave moments to 32 of 38 that have no magnetic order. Its competing phases and elements may have used any of our builds. Put on one zero, their energies agreed within 0.13 meV per atom in nine of ten, but about one magnetic run in fifty ended in another state."}, "notes": ["The moments are spins alone, and a site's is that within a sphere whose radius is about 0.4 of its atom's shortest bond. That holds only a third to three quarters of a 4d or 5d ion's spin.", "A label such as O1 counts that element's sites, in the structure's order.", "The values with spin–orbit coupling rest on a further run, with no atom moved and the spins started along c. All the others leave it out.", "Without a U, r²SCAN can turn an insulating oxide or halide with moments into a metal.", "The magnetic orders were compared without spin–orbit coupling, which is strong on Rh, and can change which is lowest.", "r²SCAN can give a metal moments that are too large, or that the real one lacks, and can choose the wrong order."], "caution": "Some of these results are doubtful; see the notes after them.", "structure": {"cell": {"a": 7.184, "b": 10.483, "c": 3.064}, "sites": [["Hg", "2a", 0, 0, 0], ["Pd", "2b", 0.5, 0, 0], ["Rh", "4f", 0.25, 0.25, 0.5], ["O", "4j", 0, 0.1814, 0.5], ["O", "8p", 0.2033, 0.3703, 0]], "relaxed_in": "r²SCAN", "starting_structure": "a calculated one from the Open Quantum Materials Database"}, "values": {"magnetic_order": "ferromagnetic", "kind_of_order_is_decided_in_this_method": true, "net_moment_μB_per_formula_unit": 1.26, "magnetisation_T": 0.13, "site_moments_μB": {"Pd": -0.04, "Rh": 0.32, "O1": 0.17}, "spin_polarisation_at_fermi_level_percent": -46, "with_spin_orbit": {"sizes_of_spin_moments_μB": {"Rh": 0.24}, "net_spin_moment_μB_per_formula_unit": 0.86}, "without_it_on_the_same_k_points": {"sizes_of_spin_moments_μB": {"Rh": 0.26}, "net_spin_moment_μB_per_formula_unit": 0.92}, "list_of_orders": [{"order": "parallel spins", "energy_meV_per_magnetic_atom": 0}, {"order": "spins opposed in none of the Rh–Rh pairs at 3.06 Å and half at 3.59 Å (0.2 μB on Rh)", "energy_meV_per_magnetic_atom": 4.8}, {"order": "spins opposed in all of the Rh–Rh pairs at 3.06 Å and all at 3.59 Å (0.2 μB on Rh)", "energy_meV_per_magnetic_atom": 7.4}, {"order": "no moments", "energy_meV_per_magnetic_atom": 9.2}]}, "ground_state": {"method": "r²SCAN", "program": "dft", "energy_above_hull_meV_per_atom": 13}, "notes_on_the_results": {"notes": ["By their coarse meshes of k-points, the list's energies can be several meV off.", "The polarisation is averaged over about 0.1 eV, and is negative since it favours the minority spin.", "This is the lowest state found from ten collinear starts. The list's distances and energies, per Rh, are from rougher runs with fewer k-points, on the structure relaxed from parallel spins. With the two compared states relaxed and with the full k-points, the best other state (spins opposed in all of the pairs at 3.06 Å and all at 3.59 Å) lies 7.8 meV per Rh higher.", "Its states at the Fermi level have no value with spin–orbit coupling, since the ground state and the further runs with it and without it don't all have the same net moment, which may or may not be the coupling's doing."]}}